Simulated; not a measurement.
{"formula": "Po2Se3S", "space_group": "C2/m", "property": "relaxed structure and formation energy", "method": {"name": "r²SCAN+rVV10", "program": "our DFT code", "known_error": "On layered crystals in our tests, it missed measured formation enthalpies by 0.08 eV per atom and volumes by 1.9% on average."}, "notes": ["A learned potential took the relaxation's first steps, and DFT finished it. No distortion of lower symmetry was looked for, except any that an order of spins or orbitals brings, so the crystal may be unstable against one.", "The values with spin–orbit coupling rest on a further run, with no atom moved. All the others leave it out. In our tests on six compounds, our DFT code and VASP differed by 0.01 eV per atom on average in the coupling's effect on the formation energy.", "The hull is built from a list of measured and predicted phases of these elements, in the same method. Most of those were relaxed by a learned potential and then loosely by DFT, which in a few left the potential's cell as it was.", "Without spin–orbit coupling, which lowers free atoms of Tl, Pb, Bi and Po, the cohesive energy is too high.", "The density takes Po's mass number as 209.", "A label such as Po1 counts that element's sites, in the structure's order.", "Our list of phases has no other structure of this formula, so none was compared.", "Nearly all the compounds of Po from which the hull is built are copies of like elements' compounds, so a missing competing phase is likelier than usual.", "Polonium has no stable isotope, so this crystal is radioactive.", "Its two gaps alone don't show whether spin–orbit coupling has inverted the bands.", "Without spin–orbit coupling, the gap in r²SCAN+rVV10 of a compound of Pb, Bi or Po can be far wider than the real one, as it is in PbTe and Bi₂Te₃.", "With spin–orbit coupling a gap in r²SCAN+rVV10 is usually too narrow, unless the bands are inverted, so it needn't be nearer the real one than the gap without."], "caution": "Some of these results are doubtful; see the notes after them.", "structure": {"cell": {"a": 17.004, "b": 4.015, "c": 12.714, "beta": 126.51}, "sites": [["Po", "4i", 0.123, 0, 0.3716], ["Po", "4i", 0.3755, 0, 0.1237], ["Se", "4i", 0.065, 0, 0.6799], ["Se", "4i", 0.1864, 0, 0.0732], ["Se", "4i", 0.3173, 0, 0.4331], ["S", "4i", 0.4388, 0, 0.8128]], "relaxed_in": "r²SCAN+rVV10", "before_relaxation": {"source": "a guess, made by putting other elements into another crystal's structure, with its cell estimated from like compounds, by learned potentials and a fit to DFT's volumes", "space_group": "C2/m", "cell": {"a": 18.084, "b": 4.061, "c": 13.782, "beta": 129.86}, "sites": [["Po", "4i", 0.1226, 0, 0.3798], ["Po", "4i", 0.375, 0, 0.129], ["Se", "4i", 0.062, 0, 0.6828], ["Se", "4i", 0.1843, 0, 0.0555], ["Se", "4i", 0.3062, 0, 0.4315], ["S", "4i", 0.4442, 0, 0.7968]]}}, "values": {"formation_energy_eV_per_atom": -0.114, "energy_above_hull_meV_per_atom": 0, "cohesive_energy_eV_per_atom": 2.79, "band_gap_eV": 0.69, "gap_is_direct": false, "least_direct_gap_eV": 0.72, "density_g_per_cm3": 6.54, "volume_Å3_per_atom": 29.07, "magnetic_order": "none", "formation_energy_with_spin_orbit_eV_per_atom": 0.006, "band_gap_with_spin_orbit_eV": 0.16, "least_direct_gap_with_spin_orbit_eV": 0.16, "dimensions_of_bonding": 2, "is_polar": false, "nearest_neighbours_Å": {"Po–S": 2.75, "Po–Se": 2.86}, "neighbours": {"Po1": "2 S at 2.77 Å and 4 Se (1 at 2.86, 2 at 2.87 and 1 at 2.91 Å) [PoS₂Se₄ octahedron]", "Po2": "1 S at 2.75 Å and 5 Se at 2.88 Å [PoSSe₅ octahedron]", "Se1": "3 Po (1 at 2.86 and 2 at 2.88 Å)", "Se2": "3 Po at 2.88 Å", "Se3": "3 Po (2 at 2.87 and 1 at 2.91 Å)", "S": "3 Po (1 at 2.75 and 2 at 2.77 Å)"}, "shortest_distances_of_other_pairs_Å": {"Po–Po": 3.99}, "lowest_mixture_of_other_formulas": [{"formula": "PoSe2", "space_group": "C2/m", "share_of_atoms": 0.5, "formation_energy_eV_per_atom": -0.062, "structure_is_by_analogy": true}, {"formula": "PoSeS", "space_group": "P2_1/m", "share_of_atoms": 0.5, "formation_energy_eV_per_atom": -0.103, "structure_is_by_analogy": true}], "energy_above_that_mixture_meV_per_atom": -31}, "notes_on_the_results": {"notes": ["With a gap as narrow as this crystal's, r²SCAN+rVV10 can put the wrong valley lowest, as it does in Ge.", "Through its 4 Se and 2 S, Po1 shares edges with 6 Po. Through its 5 Se and 1 S, Po2 shares edges with 6 Po.", "The strongest bonds, judged by their lengths, form layers, and the shortest contact between those is Se–Se at 3.68 Å.", "The formation energy is relative to simple cubic Po, trigonal Se and orthorhombic S₈.", "No moments survive from a start with parallel spins.", "The band gap is indirect, from a point near k = (1, 0.31, −0.51) to the zone-boundary point k = (1, 0, 0). The least direct gap lies at the zone-boundary point k = (1, 0, 0). Here k is in the reciprocal axes of the conventional cell."]}, "run_times": {"relaxation_and_ground_state": ["The learned potential PET-MAD, first guess at the structure, which DFT may not use (12 atoms): 10 s on 4 vCPUs (Intel Xeon).", "Our DFT code, r²SCAN+rVV10 single point, 2 runs (12 atoms): 35 s (40 k-points) and 2.6 min (36 k-points, spin-polarised) on 4 vCPUs (Intel Xeon).", "Our DFT code, r²SCAN+rVV10 relaxation, 2 runs (12 atoms): 1.9 min (120 k-points, 2 steps) and 4.2 min (54 k-points, 23 steps) on 16 vCPUs (Intel Xeon).", "Our DFT code, r²SCAN+rVV10 single point with band energies, 3 runs (12 atoms, 81 k-points): from 19 s (bands at 56 k-points) to 32 s (bands at 138 k-points) on 16 vCPUs, summing to 71 s.", "Our DFT code, r²SCAN+rVV10+SOC single point with band energies, 2 runs (12 atoms, 40 k-points): 49 s (bands at 11 k-points) and 25 min (with a search for the band edges over many further k-points) on 16 vCPUs.", "Together these used 9.0 vCPU-hours."]}}